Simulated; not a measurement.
{"formula": "Pb2CdUO6", "space_group": "P2_1/c", "property": "Seebeck coefficient against doping and temperature", "of": {"carriers": "holes"}, "method": {"name": "Boltzmann equation at a constant relaxation time, on r²SCAN's bands with spin–orbit coupling", "program": "The DFT code and BoltzTraP2 26.3.1", "known_error": "In our only tests with gaps over 1 eV in r²SCAN, on three oxides and TiCoSb, whose gaps reach 2.2 eV, it fell short of all 14 measured coefficients, typically by a third. Our checks add no k-points between the lines that a note describes, so a value can occasionally be off by several times what they show, above all where many bands cross near an edge, as in a supercell."}, "notes": ["Each mass is that of one parabolic band with as many holes and the same conductivity or Seebeck coefficient.", "The values without an axis are for grains of all orientations side by side. In so low a symmetry the axes are the conductivity's principal ones, which are found anew at each doping and temperature.", "While one sign of carrier conducts, the coefficient depends on how the relaxation time changes with energy, and not on its length. The second set of values has scattering in proportion to the density of states, which in doped crystals missed measurements by more, nearly always falling short, and sometimes had the wrong sign.", "The highest power factor is sought among the dopings of 10¹⁷ to 10²¹ per cm³ that give the coefficient the carriers' own sign, and leave the Fermi level within 0.5 eV of the gap.", "Doping only moves the Fermi level in the static crystal's bands, which is crude at 10²¹ per cm³. Phonon drag and polarons are left out, and whether the crystal can be so doped or so heated isn't calculated.", "The remaining notes are on the crystal's structure and ground state.", "Where empty 5f levels set the gap, that in r²SCAN can be far narrower than a hybrid functional's, and we haven't tested it against measurement.", "With spin–orbit coupling a gap in r²SCAN is usually too narrow, so it needn't be nearer the real one than the gap without."], "caution": "Some of these results are doubtful; see the notes after them.", "structure": {"cell": {"a": 5.884, "b": 6.1, "c": 10.408, "beta": 124.46}, "sites": [["Pb", "4e", 0.2453, 0.0462, 0.7341], ["Cd", "2a", 0, 0, 0], ["U", "2d", 0.5, 0, 0.5], ["O", "4e", 0.1672, 0.1742, 0.4751], ["O", "4e", 0.2774, 0.7255, 0.4518], ["O", "4e", 0.3497, 0.0415, 0.2577]], "relaxed_in": "r²SCAN", "starting_structure": "a calculated one from the Materials Project"}, "values": {"net_doping_per_cm3": [1e+18, 1e+19, 1e+20, 1e+21], "seebeck_coefficient_microvolt_per_K": {"300 K": [607, 411, 227, 87], "600 K": [718, 520, 324, 143], "900 K": [769, 571, 373, 181]}, "seebeck_coefficient_with_scattering_by_density_of_states_microvolt_per_K": {"300 K": [504, 308, 132, 11], "600 K": [627, 429, 235, 66], "900 K": [694, 496, 299, 114]}, "seebeck_coefficient_by_axis_microvolt_per_K": {"best conducting": {"300 K": [599, 403, 223, 88], "600 K": [718, 520, 324, 142], "900 K": [770, 572, 374, 182]}, "second": {"300 K": [628, 430, 239, 85], "600 K": [716, 517, 320, 135], "900 K": [759, 561, 364, 169]}, "third": {"300 K": [591, 395, 216, 91], "600 K": [722, 524, 329, 157], "900 K": [781, 583, 386, 198]}}, "conductivity_over_relaxation_time_1e18_per_ohm_m_s": {"300 K": [0.016, 0.16, 1.5, 11], "600 K": [0.01, 0.1, 0.97, 7.7], "900 K": [0.0068, 0.067, 0.66, 5.6]}, "conductivity_over_relaxation_time_by_axis_1e18_per_ohm_m_s": {"best conducting": {"300 K": [0.021, 0.2, 1.9, 13], "600 K": [0.012, 0.12, 1.2, 9.4], "900 K": [0.0082, 0.082, 0.81, 6.9]}, "second": {"300 K": [0.017, 0.17, 1.7, 12], "600 K": [0.011, 0.11, 1.1, 8.5], "900 K": [0.0073, 0.073, 0.71, 6.0]}, "third": {"300 K": [0.012, 0.11, 1.0, 6.8], "600 K": [0.0068, 0.067, 0.65, 5.2], "900 K": [0.0047, 0.047, 0.46, 4.0]}}, "undoped_seebeck_coefficient_microvolt_per_K": {"900 K": 891}, "undoped_seebeck_coefficient_with_scattering_by_density_of_states_microvolt_per_K": {"900 K": 938}, "undoped_seebeck_coefficient_by_axis_microvolt_per_K": {"best conducting": {"900 K": 915}, "second": {"900 K": 933}, "third": {"900 K": 793}}, "undoped_conductivity_over_relaxation_time_1e18_per_ohm_m_s": {"900 K": 0.00031}, "undoped_conductivity_over_relaxation_time_by_axis_1e18_per_ohm_m_s": {"best conducting": {"900 K": 0.00037}, "second": {"900 K": 0.00033}, "third": {"900 K": 0.00023}}, "undoped_carriers_of_each_sign_per_cm3": {"900 K": 4.3e+16}, "fermi_level_below_the_valence_band_top_eV": {"300 K": [-0.11, -0.05, 0.02, 0.11], "600 K": [-0.3, -0.18, -0.06, 0.08], "900 K": [-0.53, -0.35, -0.17, 0.02]}, "conductivity_mass_in_electron_masses": {"300 K": [1.7, 1.7, 1.8, 2.6], "600 K": [2.8, 2.8, 2.9, 3.7], "900 K": [4.2, 4.2, 4.3, 5.0]}, "seebeck_mass_in_electron_masses": {"300 K": [2.4, 2.4, 2.6, 3.1], "600 K": [2.8, 2.8, 2.9, 2.8], "900 K": [2.8, 2.8, 2.8, 2.7]}, "highest_power_factor_over_relaxation_time_1e10_W_per_m_K2_s": {"300 K": 10, "600 K": 17, "900 K": 19}, "doping_at_that_power_factor_per_cm3": {"300 K": 4e+20, "600 K": 6e+20, "900 K": 9e+20}, "seebeck_coefficient_at_that_power_factor_microvolt_per_K": {"300 K": 139, "600 K": 180, "900 K": 188}, "gap_of_these_bands_eV": 1.69}, "ground_state": {"method": "r²SCAN", "program": "dft", "energy_above_hull_meV_per_atom": 20, "magnetic_order": "none"}, "notes_on_the_results": {"notes": ["Those differ slightly, which adds to the error of any difference between the runs, and can by itself fail a check.", "The bands have a gap of 1.69 eV, against a gap of 1.91 eV without spin–orbit coupling. r²SCAN puts empty f bands too low and filled ones too high, so these results would be unreliable if the narrow f bands of U lay near a band edge, which this calculation doesn't tell.", "Within 0.3 eV of their top, the valence bands have maxima at the zone-boundary point k = (0.5, 0.5, −0.5) (one valley), at Γ (one valley, 0.03 eV lower), at the zone-boundary point k = (0.5, 0.5, −0.5) (one valley, 0.13 eV lower), at the zone-boundary point k = (0, 0.5, 0.5) (one valley, 0.17 eV lower) and further off at other points. Here k is in the reciprocal axes of the conventional cell. Valleys with a barrier of under 15 meV between them count as one. Where two bands cross, the interpolation can make the crossing look like a valley.", "The sums count the calculated bands' states within 1.2 eV of the band edges, with BoltzTraP2's limit on the Fermi function's argument (fd._FD_XMAX) set to 60. For the second set, our script finds the mean squared velocity at each energy in bins of 0.005 meV, on up to eight randomly shifted k-meshes.", "BoltzTraP2 interpolated the bands from 436 k-points that symmetry leaves distinct, and misses further points near the edges by about 1 meV. The crystal's lattice planes lie up to 8.6 Å apart, so each k-point near a band edge was put on a line of 12 across the zone, at right angles to those planes. As a check, the sums were repeated with lines of half as many, and with a Fourier series that is smoother from one line to the next, each time with other random shifts. That changes the given tables of Seebeck coefficients and conductivities by 2% or less, with a coefficient's size taken as at least 86 μV/K and at most 500.", "The undoped values hang on the gap, and the coefficient above all on the assumption that electrons and holes have the same relaxation time. At 900 K they hold only for a perfect crystal, since a real one's defects can outnumber so few carriers. At 300 and 600 K so few carriers cross the gap that they aren't given."]}, "run_times": {"this_property": ["r²SCAN+SOC single point with band energies, 3 runs (20 atoms, 36 k-points): from 22 s (bands at 44 k-points) to 99 s (bands at 107 k-points) on 16 vCPUs, summing to 2.4 min.", "r²SCAN+SOC single point with band energies, 2 runs (20 atoms, 36 k-points, bands at 161 k-points): 13 to 19 min each on 16 vCPUs (Intel Xeon).", "BoltzTraP2, band interpolation and Boltzmann transport, 3 runs (20 atoms, 16 bands): from 13 s (436 irreducible k-points) to 15 s (231 irreducible k-points) on 4 vCPUs (Intel Xeon), summing to 43 s.", "BoltzTraP2, band interpolation and search for valleys (20 atoms, 16 bands, 120 irreducible k-points): 3 s on 4 vCPUs (AMD EPYC).", "Together these used 9.2 vCPU-hours."]}}